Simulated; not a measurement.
{"formula": "TlAgUSe3", "space_group": "Cmcm", "property": "altermagnetism and spin splitting", "method": {"name": "r²SCAN+rVV10", "program": "dft", "known_error": "Its classing of a given order agreed with a second analysis for all 137 antiferromagnets in our tests, so it is as sure as the calculated order and structure."}, "notes": ["These values belong to the calculated collinear order, which may well not be the real one, and another order would have others.", "The values leave out spin–orbit coupling.", "The remaining notes are on the crystal's structure and ground state.", "A partly filled 5f shell has several states in r²SCAN, and a calculation can end in one that is up to 0.1 eV per atom above the lowest, with another gap and another ranking of the magnetic orders.", "The moments on uranium are the spins alone, without the orbital moment, which opposes the spin and is usually as large or larger. The real moments on uranium, and their order, may be quite different, or they may vanish.", "r²SCAN puts the filled 5f levels of uranium too high and the empty ones too low, so the real gap may be much wider than r²SCAN's. The ground state leaves out spin–orbit coupling, which may narrow or close its gap.", "r²SCAN+rVV10 can choose the wrong magnetic order, or give one to a crystal that really has none."], "caution": "The crystal's structure or ground state is in some doubt; see the notes after the results.", "values": {"is_altermagnet": false, "largest_spin_moment_within_a_sphere_μB": 2.01, "best_other_order_less_best_altermagnet_meV_per_magnetic_atom": -24}, "structure": {"cell": {"a": 4.235, "b": 13.965, "c": 10.858}, "sites": [["Tl", "4c", 0, 0.2534, 0.25], ["Ag", "4c", 0, 0.5497, 0.25], ["U", "4a", 0, 0, 0], ["Se", "4c", 0, 0.9318, 0.25], ["Se", "8f", 0, 0.3656, 0.5381]], "relaxed_in": "r²SCAN+rVV10", "starting_structure": "a calculated one from the Open Quantum Materials Database"}, "ground_state": {"method": "r²SCAN+rVV10", "program": "dft", "energy_above_hull_meV_per_atom": 0, "magnetic_order": "antiferromagnetic", "kind_of_order_is_decided_in_this_method": false}, "notes_on_the_results": {"notes": ["In the calculated order, spins are parallel out to 4.23 Å, and opposed in half of the U–U pairs at 5.43 Å and in half at 6.89 Å. The real crystal's pattern can be another.", "It isn't an altermagnet, since a translation takes one spin's atoms to the other's, which makes the two spins' bands the same at every k-point. Of the orders that were searched, the best altermagnet lies 24 meV per U higher.", "The remaining notes are on the crystal's structure and ground state.", "The magnetic order is undecided, since the lowest states are too close to rank with confidence.", "The electrons can settle in several states here, whose bands differ. The runs for the bands were checked against the state that gives the energy, by their energy and their gap on its k-mesh.", "A further start on the same structure and k-points, with the DFT code's light search for a lower state, ended 1.7 meV per atom higher. That search tries few states, and is no full test of this one's stability, so there may be a lower one, with other bands."]}}